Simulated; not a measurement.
{"formula": "MgCu5Ga7", "space_group": "Imm2", "property": "relaxed structure and formation energy", "method": {"name": "r²SCAN", "program": "dft", "known_error": "On alloys and other crystals with few anions or none in our tests, it missed measured formation enthalpies by 0.05 eV per atom and volumes by 1.5% on average. Its competing phases and elements may have used any of our builds. Put on one zero, their energies agreed within 0.13 meV per atom in nine of ten, but about one magnetic run in fifty ended in another state."}, "notes": ["A learned potential took the relaxation's first steps, and DFT finished it. No distortion of lower symmetry was looked for, except any that an order of spins or orbitals brings, so the crystal may be unstable against one.", "The hull is built from a list of measured and predicted phases of these elements, in the same method. Most of those were relaxed by a learned potential and then loosely by DFT, which in a few left the potential's cell as it was.", "In our tests the cohesive energies of 22 transition metals missed by 0.4 eV per atom on average, and a compound carries its elements' errors in proportion.", "The states at the Fermi level are averaged over about 0.1 eV.", "A label such as Cu1 counts that element's sites, in the structure's order.", "The formation energy is relative to hcp Mg, fcc Cu and α-Ga.", "Our list of phases has no other structure of this formula, so none was compared."], "values": {"formation_energy_eV_per_atom": -0.081, "energy_above_hull_meV_per_atom": 62, "cohesive_energy_eV_per_atom": 3.24, "band_gap_eV": 0.0, "states_at_fermi_level_per_eV_per_atom": 0.25, "unenhanced_sommerfeld_coefficient_mJ_per_K2_per_mol_of_atoms": 0.59, "density_g_per_cm3": 7.29, "volume_Å3_per_atom": 14.54, "magnetic_order": "none", "dimensions_of_bonding": 3, "is_polar": true, "nearest_neighbours_Å": {"Cu–Ga": 2.5, "Cu–Cu": 2.53, "Ga–Ga": 2.55, "Mg–Ga": 2.8}, "neighbours": {"Mg": "10 Ga at 2.80 to 3.38 Å and 6 Cu (2 at 3.14 and 4 at 3.18 Å)", "Cu1": "4 Cu at 2.55 Å, 6 Ga (2 at 2.56, 2 at 2.57 and 2 at 2.73 Å) and 2 Mg at 3.14 Å [distorted icosahedron]", "Cu2": "7 Ga at 2.50 to 2.69 Å, 3 Cu (1 at 2.53, 1 at 2.55 and 1 at 2.58 Å) and 1 Mg at 3.18 Å", "Ga1": "9 Ga at 2.55 to 3.24 Å, 4 Cu at 2.65 Å and 1 Mg at 3.12 Å", "Ga2": "7 Ga (1 at 2.55, 2 at 3.04 and 4 at 3.15 Å), 6 Cu (4 at 2.69 and 2 at 2.73 Å) and 1 Mg at 2.80 Å", "Ga3": "4 Cu at 2.51 Å, 6 Ga (2 at 2.65 and 4 at 2.70 Å) and 2 Mg at 3.38 Å [distorted icosahedron]", "Ga4": "5 Cu (2 at 2.50, 1 at 2.56 and 2 at 2.57 Å), 5 Ga at 2.65 to 3.04 Å and 2 Mg at 3.03 Å", "Ga5": "5 Cu (2 at 2.53, 1 at 2.57 and 2 at 2.64 Å), 8 Ga at 2.70 to 3.24 Å and 1 Mg at 2.95 Å"}, "lowest_mixture_of_other_formulas": [{"formula": "CuGa2", "space_group": "Fm-3m", "share_of_atoms": 0.527, "formation_energy_eV_per_atom": -0.099, "structure_is_by_analogy": true}, {"formula": "Mg2Cu6Ga5", "space_group": "Pm-3", "share_of_atoms": 0.429, "formation_energy_eV_per_atom": -0.191, "structure_is_from": "the Materials Project"}, {"formula": "MgCuGa2", "space_group": "Cmcm", "share_of_atoms": 0.044, "formation_energy_eV_per_atom": -0.187, "structure_is_by_analogy": true}], "energy_above_that_mixture_meV_per_atom": 62}, "structure": {"cell": {"a": 5.102, "b": 8.752, "c": 8.469}, "sites": [["Mg", "2a", 0, 0, 0], ["Cu", "2b", 0, 0.5, 0.2833], ["Cu", "8e", 0.2476, 0.2517, 0.7731], ["Ga", "2a", 0, 0, 0.3686], ["Ga", "2a", 0, 0, 0.6691], ["Ga", "2b", 0, 0.5, 0.7625], ["Ga", "4d", 0, 0.314, 0.5162], ["Ga", "4d", 0, 0.336, 0.0321]], "relaxed_in": "r²SCAN", "before_relaxation": {"source": "a calculated one from the Alexandria database", "space_group": "Imm2", "cell": {"a": 5.175, "b": 8.892, "c": 8.618}, "sites": [["Mg", "2a", 0, 0, 0], ["Cu", "2b", 0, 0.5, 0.2871], ["Cu", "8e", 0.2468, 0.2501, 0.7756], ["Ga", "2a", 0, 0, 0.3679], ["Ga", "2a", 0, 0, 0.6698], ["Ga", "2b", 0, 0.5, 0.7627], ["Ga", "4d", 0, 0.3136, 0.5183], ["Ga", "4d", 0, 0.3367, 0.0341]]}}, "notes_on_the_results": {"notes": ["The CuGa₂ in the mixture lies 21 meV per atom below a measured form, which is in space group P4/mmm (COD 1524302).", "No lower state came from starting with parallel spins."]}, "run_times": {"relaxation_and_ground_state": ["The learned potential PET-MAD, first guess at the structure, which DFT may not use (13 atoms): 16 s on 4 vCPUs (AMD EPYC).", "r²SCAN single point, 4 runs (13 atoms): from 32 s to 65 s (both of those: 180 k-points, spin-polarised, light settings) on 4 vCPUs (Intel Xeon), summing to 2.7 min.", "r²SCAN single point (13 atoms, 500 k-points): 14 s on 16 vCPUs (AMD EPYC).", "r²SCAN relaxation, 2 runs (13 atoms): 14 s (180 k-points, 5 steps) and 35 s (500 k-points, 4 steps) on 16 vCPUs.", "r²SCAN single point with band energies (13 atoms, 256 k-points, bands at 228 k-points): 21 s on 16 vCPUs (AMD EPYC).", "Together these used 34 vCPU-minutes."]}}